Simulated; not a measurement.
{"formula": "KCuO", "space_group": "I4/mmm", "property": "lattice thermal conductivity", "of": {"temperature_K": 300}, "method": {"name": "the phonons' Boltzmann equation with three-phonon, four-phonon and isotope scattering, and wave-like tunnelling between branches, on forces from r²SCAN", "program": "The DFT code, phono3py 4.13 and FourPhonon 1.3, with our own scripts for the force constants", "known_error": "In our test of r²SCAN near 300 K on 44 crystals that are bonded in three dimensions, it lay typically 13% above single crystals' measured values and 50% above polycrystals', and one in ten was off by a factor of 2."}, "notes": ["The conductivity is a mean over directions, for the perfect lattice as it is at 0 K, whether or not that survives to this temperature.", "The force constants were fitted to the forces in 76 randomly displaced supercells, with Born charges found by perturbation theory with r²SCAN.", "The strongest bonds set the cubic forces' share, which says little of a loosely held atom.", "The carriers' medians are weighted by the heat that each mode carries, and that of the free path needn't be the product of the other two. These medians follow whichever modes still carry the heat, so more scattering can raise them.", "Branches are counted from the lowest at each wavevector.", "The phonons' mesh has 550 wavevectors, and a listed mode's share of the heat is that of all its equivalent wavevectors together. The modes nearest Γ also stand for the longer waves that the mesh misses, so their shares, and those of the lowest frequencies, depend on the mesh.", "Tunnelling between branches is in the conductivity, and is left out of the shares of the heat and of the medians.", "Wavevectors q are in the reciprocal axes of the conventional cell.", "The remaining notes are on the crystal's structure and ground state.", "r²SCAN puts Cu's and Ag's filled d levels too high, so such a compound's gap is typically 0.8 to 1.5 eV too narrow, and can close."], "structure": {"cell": {"a": 9.247, "c": 5.486}, "sites": [["K", "8i", 0.3105, 0, 0], ["Cu", "8h", 0.3608, 0.3608, 0], ["O", "8j", 0.2218, 0.5, 0]], "relaxed_in": "r²SCAN", "starting_structure": "a calculated one from the Materials Project"}, "values": {"conductivity_W_per_m_K": 2.8, "conductivity_by_axis_W_per_m_K": {"a": 2.8, "b": 2.8, "c": 2.8}, "isotopically_pure_conductivity_W_per_m_K": 2.8, "conductivity_in_100_nm_grains_W_per_m_K": 2.1, "conductivity_by_axis_within_one_100_nm_grain_W_per_m_K": {"a": 2.2, "b": 2.2, "c": 2.1}, "frequency_below_which_heat_is_carried_in_100_nm_grains_cm-1": {"50%": 55, "90%": 115}, "percent_of_heat_by_the_lowest_three_branches_in_100_nm_grains": 63, "lattice_thermal_diffusivity_mm2_per_s": 1.5, "isochoric_heat_capacity_MJ_per_m3_K": 1.84, "heat_carriers": {"median_free_path_nm": 18, "median_speed_km_per_s": 1.8, "median_lifetime_ps": 8.0, "percent_of_heat_capacity_that_carries_half_the_heat": 1.8}, "frequency_below_which_heat_is_carried_cm-1": {"50%": 45, "90%": 108}, "percent_of_heat_by_frequency_cm-1": {"0 to 20": 14, "20 to 40": 30, "40 to 60": 23, "60 to 80": 13, "80 to 100": 7, "100 to 120": 8, "120 to 140": 3, "over 140": 3}, "percent_of_heat_by_branch": {"1": 31, "2": 21, "3": 19, "4": 6, "5": 4, "6": 3, "7 to 36": 16}, "modes_that_carry_the_most_heat": [{"branch": 1, "at": "q = (1/5, 0, 0)", "equivalent_wavevectors": 4, "frequency_cm-1": 12, "speed_km_per_s": 1.7, "lifetime_ps": 160, "percent_of_heat": 4.6}, {"branch": 3, "at": "q = (1/5, 0, 0)", "equivalent_wavevectors": 4, "frequency_cm-1": 31, "speed_km_per_s": 4.1, "lifetime_ps": 24, "percent_of_heat": 3.9}, {"branch": 3, "at": "q = (1/5, 0, 1/11)", "equivalent_wavevectors": 8, "frequency_cm-1": 35, "speed_km_per_s": 3.7, "lifetime_ps": 15, "percent_of_heat": 3.2}, {"branch": 1, "at": "q = (0, 0, 1/11)", "equivalent_wavevectors": 2, "frequency_cm-1": 9, "speed_km_per_s": 1.6, "lifetime_ps": 290, "percent_of_heat": 2.5}, {"branch": 2, "at": "q = (0, 0, 1/11)", "equivalent_wavevectors": 2, "frequency_cm-1": 9, "speed_km_per_s": 1.6, "lifetime_ps": 290, "percent_of_heat": 2.5}, {"branch": 1, "at": "q = (1/5, 1/5, 1/11)", "equivalent_wavevectors": 8, "frequency_cm-1": 25, "speed_km_per_s": 2.1, "lifetime_ps": 30, "percent_of_heat": 1.9}, {"branch": 2, "at": "q = (1/5, 0, 1/11)", "equivalent_wavevectors": 8, "frequency_cm-1": 23, "speed_km_per_s": 2.7, "lifetime_ps": 16, "percent_of_heat": 1.8}, {"branch": 1, "at": "q = (1/5, 0, 1/11)", "equivalent_wavevectors": 8, "frequency_cm-1": 21, "speed_km_per_s": 2.5, "lifetime_ps": 19, "percent_of_heat": 1.8}], "heat_capacity_weighted_anharmonic_linewidth_percent_of_frequency": 2.3, "cubic_forces_at_classical_thermal_displacements_percent_of_harmonic": 26, "four_phonon_percent_of_heat_carrying_phonons_scattering": 10, "tunnelling_percent_of_conductivity": 6}, "ground_state": {"method": "r²SCAN", "program": "dft", "energy_above_hull_meV_per_atom": 0, "magnetic_order": "none"}, "notes_on_the_results": {"notes": ["The conductivity would be 12% higher without four-phonon scattering, and unchanged in the relaxation-time approximation.", "Our own correction for the longest sound waves, which phono3py's mesh samples poorly, gives 11% of the conductivity.", "The grains' walls are taken to scatter every phonon. The conductivity in grains includes 0.17 W/(m K) of tunnelling, which was calculated again with the walls' scattering added to the modes' widths. The values by axis within one grain include tunnelling.", "Tunnelling isn't calculated again for the mean values without four-phonon scattering and with one isotope of each element, but is held at 0.17 W/(m K).", "By the fitted force constants, the lowest optical mode at Γ is 61 cm⁻¹, moving the atoms mostly along c, with 59% of its kinetic energy on Cu, 25% on K and 16% on O; and the lowest mode of the waves that double the cell, at q = (1/2, 1/2, 0), is 35 cm⁻¹, moving the atoms mostly along c, with 43% of its kinetic energy on Cu, 39% on K and 18% on O. Under 40 cm⁻¹ the fit can be off by tens of cm⁻¹, and can hide a weak instability. A mode can be low because its atoms are heavy, so these shares needn't show which atom is held most loosely.", "A separate calculation of its harmonic spectrum, by frozen waves, found no imaginary mode at its own wavevectors.", "The remaining notes are on the crystal's structure and ground state.", "The crystal's relaxation began in space group I-4m2 with 12 atoms in the primitive cell, and ended within 0.03 Å of the higher symmetry of space group I4/mmm."]}, "run_times": {"this_property": ["Drawing of randomly displaced supercells: 2 s on 4 vCPUs (Intel Xeon).", "r²SCAN single point, 72 runs: from 7 s (48 atoms, 2×2×2 k-mesh) to 49 s (60 atoms, 3×3×3 k-mesh) on 16 vCPUs, summing to 18 min.", "r²SCAN single point, 8 runs (36 atoms): from 37 s (2×2×2 k-mesh) to 47 s (9 k-points) on 4 vCPUs (Intel Xeon), summing to 5.5 min.", "r²SCAN DFPT permittivity and Born charges with their ground state (12 atoms, 81 k-points, further k-points of its own for the field's response): 21 s on 16 vCPUs (AMD EPYC).", "phono3py and FourPhonon, phonon Boltzmann transport with three-phonon scattering and randomly sampled four-phonon processes, after a fit of force constants to given forces (12 atoms, 550 three-phonon q-points): 2.0 min on 16 vCPUs (Intel Xeon).", "Together these used 5.7 vCPU-hours."]}}